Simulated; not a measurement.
{"film": "amorphous Ga–Zn oxide (Ga:Zn = 5:1)", "defect": "one added H", "method": "Plane-wave PAW DFT in VASP 6.6.1, with the potentials In_d, Ga_d_GW, Zn, O and H, at 450 eV, in a periodic amorphous cell of about 72 metal atoms, made self-consistent at the one k-point (¼, ¼, ¼). Each run begins with a rough one in PBEsol, which in a charged cell gives a BRMIX warning, as it starts from neutral atoms. Every run is a single point at a structure that r²SCAN relaxed in our DFT code, in a cell that a learned potential had quenched. A defect's structure is a minimum from a search about one site. It needn't be the lowest there, nor its charge the stable one. The cell has one defect for about 100 O, and a uniform background cancels any charge. Its O are matched to the perfect film's by the least movement, which also names any vacant site, and a distance from the defect is from the nearest of that site and its H. r²SCAN and LAK are meta-GGAs, and HSE06 is a screened hybrid. A quadrupole coupling, as NMR sees it, is C_Q = eQV_zz/h, where V_zz is the largest principal value in size of the electric field gradient at the nucleus, with the atoms at rest and no spin. η is that tensor's asymmetry, from 0 to 1, and near 1 the sign of C_Q means little. Q is 2.85783 for ²H, −25.58 for ¹⁷O, 772 for ¹¹⁵In, 107 for ⁷¹Ga and 122 for ⁶⁷Zn, in mb (Pyykkö, Mol. Phys. 116, 1328, 2018), the last good to 8%. The cores are frozen, so their polarisation is left out. The atoms described are any H, any hydroxyl's O, the nearest metal to any H on metal and, where electrons are trapped, the nearby metal or pair of metals whose spheres gain most s electrons in r²SCAN. Beside an H, those must also match the metals that hold the electrons in our DFT code. If that leaves no O or no metal, the most changed one is added, which is that within 4 Å whose 1s level the defect moves most, up or down. In, Ga and Zn count as bonded to O within 2.65, 2.35 and 2.5 Å, and to H within 2.45, 2.2 and 2.25, and H to O within 1.3.", "film's_making": "The film is modelled by 8 cubic, periodic and stoichiometric cells of 174 atoms, with no surface and no hydrogen of their own. A learned potential cooled each from a melt, at 10 K/ps from 1,900 to 700 K, at no pressure. r²SCAN relaxed the cells to zero pressure, though a cube keeps a shear stress of about 1 GPa, and aged them: it put a vacancy (neutral, and +2) or a proton at each O, or a hydride beside each metal atom, relaxed, undid that and relaxed again, and kept any form that was over 0.04 eV lower with no O–O or metal–metal bond. A wider search can still find lower ones. A sputtered or ALD film isn't made so, and its structure may differ.", "known_errors": "Against PySCF's r²SCAN with all electrons in 11 small molecules, the gradients at In, Ga and Zn were on average 10 to 12% too small with the usual potentials, and 2 to 4% with semicore ones, which free the next s and p shells. With either they were about 4% too small at O, and 3% too large at H. In four cells of amorphous InGaZnO₄, semicore potentials raised In's by 10%, Ga's by 9% and Zn's by 4%. No value here is corrected for that. In five defects' cells with the usual potentials, a cutoff of 600 eV or four k-points moved an element's in r²SCAN by under 1% on average. No larger cell was tried, and no second code has repeated a film.", "lab_check": "Against seven measured couplings of Zn, Ga and O in crystalline oxides and hydroxides, r²SCAN's median miss was 20%, which misses our bar of 15%, LAK's 20% and HSE06's 18%. r²SCAN's were 20 to 26% too small at three Ga, 43% at the one Zn, and up to 17% too large at three O. With semicore potentials, which we tried afterwards, its median miss was 18%. We found none at In or H, or in a film.", "series": "Quadrupole couplings: added H atoms in amorphous Ga–Zn oxide (Ga:Zn = 5:1)", "cell": {"name": "cell 6, site 129", "atoms_with_no_defect": "Ga60 Zn12 O102", "side_Å": 12.78, "film's_density_g/cm³": 5.2}, "charge": "−1", "hydrogen_is": "H on metal", "atoms_within_4_Å_of_the_defect_or_described_below,_by_their_numbers_in_this_cell,_xyz_in_Å": "H 174: 0.00 0.00 0.00; Zn 70: 0.27 1.46 -0.64; Ga 32: -1.13 -1.06 -0.80; O 78: 0.32 -1.25 -1.97; O 167: -1.96 -1.11 0.86; O 129: -0.29 2.44 0.98; O 158: 0.81 -1.64 2.20; Ga 40: 2.04 -1.63 -1.45; O 144: -2.49 -0.11 -1.74; Ga 1: -1.04 -1.83 2.23; O 147: 2.10 2.13 -0.70; O 173: -0.43 2.14 -2.32; O 146: 3.24 -0.52 -0.56; O 115: -1.27 -3.09 -1.05; Ga 37: -2.01 2.59 1.51; Zn 71: 1.52 2.98 1.55; O 139: 2.28 -3.05 -0.28; O 99: 1.99 1.56 2.91; Ga 26: 2.05 -2.91 1.55; Ga 55: -3.78 0.85 -0.75; Ga 45: 3.58 1.24 -1.17", "about_this_form": ["This form came from a search for H on metal, which usually isn't the lowest at this charge: in r²SCAN a hydroxyl beside a metal–metal bond is often lower."], "nuclei": [{"nucleus": "²H of atom 174", "is": "an H on metal", "neighbours_(and_how_many_O_each_metal_has)": "Zn at 1.61 Å (3 O), Ga at 1.75 Å (4 O); nearest O at 2.35 and 2.41 Å", "C_Q_MHz": {"r²SCAN": 0.065, "LAK": 0.068, "HSE06": 0.067}, "η": {"r²SCAN": 0.43, "LAK": 0.42, "HSE06": 0.44}}, {"nucleus": "¹⁷O of atom 78", "is": "the most changed O within 4 Å", "neighbours_(and_how_many_O_each_metal_has)": "Ga at 1.83 Å (4 O), Ga at 1.88 Å (4 O), Ga at 1.99 Å (6 O)", "from_the_defect_Å": 2.36, "in_the_perfect_film": "Ga at 1.84 Å (4 O), Ga at 1.84 Å (4 O), Zn at 2.02 Å (4 O)", "moved_from_there_Å": 1.04, "in_the_perfect_film_in_r²SCAN": {"C_Q_MHz": 5.45, "η": 0.8}, "C_Q_MHz": {"r²SCAN": 6.38, "LAK": 6.08, "HSE06": 6.53}, "η": {"r²SCAN": 0.49, "LAK": 0.5, "HSE06": 0.49}}, {"nucleus": "⁶⁷Zn of atom 70", "is": "the nearest metal to an H on metal", "neighbours": "O at 1.95, 1.95 and 1.97 Å; H at 1.61 Å; nearest metal Ga at 2.89 Å", "from_the_defect_Å": 1.61, "in_the_perfect_film": "O at 1.95, 1.95, 1.96 and 2.02 Å; nearest metal Zn at 2.98 Å", "moved_from_there_Å": 0.17, "in_the_perfect_film_in_r²SCAN": {"C_Q_MHz": -9.8, "η": 0.24}, "C_Q_MHz": {"r²SCAN": -14.2, "LAK": -14.3, "HSE06": -14.5}, "η": {"r²SCAN": 0.79, "LAK": 0.8, "HSE06": 0.81}}], "other_atoms_within_4_Å": {"columns": "the atom (and its neighbours), its distance from the defect in Å, C_Q in MHz in the perfect film in r²SCAN, the same here in r²SCAN, LAK and HSE06, and η here in r²SCAN", "rows": ["Ga 32 (4 O and 1 H, was 4 O) 1.75 -11.6 -23.1 -23.3 -24.0 0.26", "O 167 (Ga3) 2.41 4.95 5.51 5.14 5.73 0.25", "O 129 (GaZn2) 2.65 5.41 5.30 4.88 5.49 0.92", "O 158 (Ga3) 2.86 5.34 5.56 5.26 5.68 0.36", "Ga 40 (4 O) 2.98 16.5 -18.9 -19.0 -19.8 0.95", "O 144 (Ga3) 3.04 6.37 6.29 5.89 6.50 0.22", "Ga 1 (4 O) 3.06 14.3 13.6 13.6 14.4 0.98", "O 147 (GaZn3) 3.07 -3.73 -3.99 -3.76 -4.16 0.70", "O 173 (Ga2Zn) 3.19 5.66 5.93 5.62 6.10 0.69", "O 146 (Ga3) 3.33 6.38 6.33 5.91 6.54 0.38", "O 115 (Ga3) 3.51 6.28 6.19 5.78 6.39 0.45", "Ga 37 (4 O) 3.61 -21.8 -25.3 -25.3 -26.3 0.20", "Zn 71 (5 O) 3.69 18.5 18.0 18.4 18.4 0.58", "O 139 (Ga3) 3.82 5.48 5.68 5.30 5.87 0.28", "O 99 (Ga2Zn) 3.86 3.99 4.05 3.83 4.11 0.45", "Ga 26 (4 O) 3.88 -16.8 -17.1 -17.1 -18.0 0.49", "Ga 55 (4 O) 3.94 14.5 13.6 13.5 14.0 0.68", "Ga 45 (4 O) 3.96 -21.5 -22.7 -22.8 -23.8 0.73"]}, "run_times": ["r²SCAN ground state, with core levels and field gradients, in VASP, 2 runs (174 to 175 atoms): 408 to 595 s each on 16 vCPUs (AMD EPYC).", "LAK ground state, with core levels and field gradients, in VASP (175 atoms): 639 s on 16 vCPUs (AMD EPYC).", "HSE06 ground state, with core levels and field gradients, in VASP (175 atoms): 3,496 s on 16 vCPUs (AMD EPYC)."]}